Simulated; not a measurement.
{"formula": "Cu2Ag7", "space_group": "I4/mmm", "property": "plasma frequency and Fermi velocity", "method": {"name": "r²SCAN", "program": "The DFT code and BoltzTraP2 26.3.1", "known_error": "In our tests on 28 metals, its plasma frequencies missed the measured ones by 13% in the median and were mostly too high, most of all in the magnets Fe and FeSn, at 1.7 and 2.6 times the measured."}, "notes": ["BoltzTraP2 interpolated the bands from 990 irreducible k-points. The sums over the Fermi surface are at 300 K, without spin–orbit coupling. The plasma frequency is Drude's, unscreened. All electrons are taken to have one mean free path λ, which isn't calculated. Correlations that make electrons heavier are left out."], "structure": {"cell": {"a": 2.896, "c": 34.328}, "sites": [["Cu", "4e", 0, 0, 0.2303], ["Ag", "2a", 0, 0, 0], ["Ag", "4e", 0, 0, 0.1196], ["Ag", "4e", 0, 0, 0.3203], ["Ag", "4e", 0, 0, 0.4402]], "relaxed_in": "r²SCAN", "starting_structure": "a calculated one from the Open Quantum Materials Database"}, "values": {"plasma_frequency_eV": 8.31, "rms_fermi_velocity_1e5_m_per_s": 12.6, "resistivity_times_mean_free_path_1e-16_ohm_m2": 9.32, "lowest_plasma_frequency_eV": 8.07, "highest_plasma_frequency_eV": 8.77, "resistivity_times_mean_free_path_along_best_axis_1e-16_ohm_m2": 9.21, "resistivity_times_mean_free_path_along_worst_axis_1e-16_ohm_m2": 9.37}, "ground_state": {"method": "r²SCAN", "program": "dft", "energy_above_hull_meV_per_atom": 35, "magnetic_order": "none"}, "notes_on_the_results": {"notes": ["The plasma frequency is 8.07 eV in the ab plane and 8.77 along c, with a root mean square of 8.31. On their own k-mesh, these sums have 0.27 states per eV and atom at the Fermi level.", "The resistivity times λ is 9.37 × 10⁻¹⁶ Ω m² in the ab plane and 9.21 along c, with a harmonic mean of 9.32."]}, "run_times": {"this_property": ["r²SCAN single point with band energies (9 atoms, 400 k-points, bands at 63 k-points): 34 s on 4 vCPUs (Intel Xeon).", "r²SCAN single point with band energies, 7 runs (9 atoms, 400 k-points): from 11 s (bands at 495 k-points) to 23 s (bands at 320 k-points) on 16 vCPUs, summing to 1.9 min.", "BoltzTraP2, band interpolation and Boltzmann transport, 4 runs (9 atoms, 9 bands): from 12 s (165 irreducible k-points) to 21 s (990 irreducible k-points) on 4 vCPUs (AMD EPYC), summing to 63 s.", "Together these used 38 vCPU-minutes."]}}